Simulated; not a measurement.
{"title": "On bare bixbyite Sc₂O₃(111), one Sc atom takes 3 HCOO", "sort": "removal by an acid", "process": "A model of a step in thermal atomic layer etching. Materials and reagents are varied systematically, so this pair needn't be a known or workable etch.", "surface": "bare bixbyite Sc₂O₃(111). The reacting atom is one of the top Sc atoms, chosen for its low coordination. It starts with 5 O as neighbours.", "notation": "Each energy is that of its equation's right side less the left, so it's negative where energy is released. What isn't in square brackets is a gas.", "series": [{"series": "On oxides, a metal atom takes 3 HCOO", "what_changes": "the surface", "here": "bare bixbyite Sc₂O₃(111)"}, {"series": "On the (111) face of a bixbyite oxide, a metal atom takes 3 HCOO", "what_changes": "the compound", "here": "Sc₂O₃"}, {"series": "On bare bixbyite Sc₂O₃(111), one Sc atom takes 3 of an anionic ligand", "what_changes": "the ligand", "here": "HCOO"}, {"series": "On bare bixbyite Sc₂O₃(111), one Sc atom takes one HCOO after another", "what_changes": "their number", "here": 3}, {"series": "On oxides, a metal atom takes as many HCOO as its valence", "what_changes": "the surface", "here": "bare bixbyite Sc₂O₃(111)"}], "method": {"slab": "The slab was cut from the crystal, at r²SCAN+rVV10's lattice, as a stoichiometric and nonpolar one whose ending the learned potential PET-MAD chose. Both its sides were relaxed in r²SCAN+rVV10 before its lowest atoms were held. For this record DFT relaxed all but the 34 held atoms of the slab's 120 (Sc₄₈O₇₂), in a periodic cell of 13.88 by 13.88 Å at 60° (1.67 nm²) that is 27.5 Å high.", "dft": "Plane-wave PAW DFT in our DFT code, with a cutoff of 570 eV (around which the plane waves fade out), the Γ point alone, Gaussian smearing of 0.02 eV and a dipole correction. Each gas is one molecule in a box, at the same cutoff. Structures were converged on r²SCAN+rVV10's own forces, to 0.03 eV/Å unless a doubt says otherwise, by our optimiser, in which a learned potential only chooses the next point. Each energy is then a single point with a search for lower electronic states, magnetic ones included. The values in HSE06-D3(BJ), rev-vdW-DF2, RPBE and ωB97M-V are such single points on r²SCAN+rVV10's structures, and not those methods' own minima or saddles. RPBE has no dispersion term, so can put a state that dispersion binds, as it does a large adsorbed molecule, far too high.", "search": "Each changed surface was searched with the potential PET-MAD-S 1.6, learned from r²SCAN without spin, with D3(BJ) added, in 480 to 576 relaxations from random starts, short hot dynamics, ligands placed anew, hops of anions and hops of protons. Only forms in which every ligand is whole and bonded to the reacting atom, and no other metal atom has moved by over 1.6 Å, were counted. Those counts include a deeper search, from new starts and with more moves of anions, for the surface with 2 HCOO on its Sc atom and 2 H on its O atoms, the surface with 3 HCOO on its Sc atom and 3 H on its O atoms and the surface without its Sc atom and with 3 H in its place. For the surface with 2 HCOO on its Sc atom and 2 H on its O atoms, DFT also relaxed a form that was found from another start. For the surface with 3 HCOO on its Sc atom and 3 H on its O atoms, DFT also relaxed a form that was found from another start. The vacancy was also searched without the limit on moves, which gained 0.1 eV at most. Molecules' shapes and spins were searched with the learned potential OrbMol-v2. DFT relaxed the lowest one or few of each, and its own lowest is given. A lower form may exist.", "crystal": "The bulk crystal is Sc₂O₃ in the space group Ia-3, relaxed in r²SCAN+rVV10, with a 3×3×3 mesh of k-points."}, "known_errors": ["This sort missed our check against whether acetylacetone etches oxide powders continuously, a little or not at all, which tests only an order. Over 9 cases, the energy of an atom's whole removal from one flat face in r²SCAN+rVV10 put 7 of 20 like pairs (35%) in the measured order, where the mark was 75% and chance gives 50%. So these energies alone don't tell which oxides an acid etches. No other acid was tested. Split afterwards, 4 of 6 pairs of one valence were right, but only 3 of the other 14. The likely reason is that these energies lack the entropy of the gas that is used up, and so favour a metal that takes more ligands.", "A search with twice the effort and another seed led DFT to a form of one of the changed surfaces over 0.1 eV lower in 11 of 46 repeated cases (by up to 1.33 eV). Those repeats were made without any deeper search. On halides, slabs with 1.5 to 2.1 times the atoms changed 12 cases' energies by 0.076 eV on average (2.1% of their mean size), and by at most 0.22. VASP, on the same structures and where it found the same total moments, changed 26 cases' energies by 0.035 eV on average (1.3% of their mean size), and by at most 0.18. A finer k-mesh changed 24 cases' energies by 0.007 eV on average (0.2% of their mean size), and by at most 0.08.", "With two or more ligands on the atom, one search alone can miss a far lower form. ", "Molecules and crystals passed our check of the changes between like cases, against measured or tabulated enthalpies, which include the vibrations that these energies lack. r²SCAN+rVV10's mean errors, with their shares of the enthalpies' mean size, were 0.17 eV (5%) for 19 sublimations of halides, 0.10 eV (9%) for 13 gaseous dimers and adducts, 0.31 eV (33%) for 9 gas reactions that each exchange two to four F for Cl (half of it from InF₃ alone) and 0.33 eV (35%) for 4 reactions that form gaseous acetylacetonates. In the first two groups its values mostly lie above the enthalpies. On r²SCAN+rVV10's structures the four shares were 4, 8, 50 and 52% in HSE06-D3(BJ); 11, 10, 39 and 46% in rev-vdW-DF2; 43, 42, 41 and 53% in RPBE; 4, 5, 35 and 24% in ωB97M-V.", "Energies are electronic ones, extrapolated to no smearing, with no zero-point, thermal or entropy terms and no spin–orbit coupling. They hold for this slab and coverage, and the slab's size wasn't varied for this case.", "These are differences between minima. No barrier was calculated, nor any decomposition of the ligands, and each gas is the one written molecule, though some would condense or form larger ones."], "values": [{"quantity": "energy to take up the last ligand from its acid", "definition": "[the surface with 2 HCOO on its Sc atom and 2 H on its O atoms] + HCOOH → [the surface with 3 HCOO on its Sc atom and 3 H on its O atoms]", "eV": {"r²SCAN+rVV10": -1.8, "HSE06-D3(BJ)": -1.61, "rev-vdW-DF2": -1.49, "RPBE": -0.57, "ωB97M-V": -1.82}, "agreement": "The 4 methods with dispersion agree on the sign, and span 0.33 eV, or 18% of r²SCAN+rVV10's value. RPBE, without dispersion, has the same sign as r²SCAN+rVV10."}, {"quantity": "energy for the atom to leave with its ligands", "definition": "[the surface with 3 HCOO on its Sc atom and 3 H on its O atoms] → [the surface without its Sc atom and with 3 H in its place] + Sc(HCOO)₃", "eV": {"r²SCAN+rVV10": 5.67, "HSE06-D3(BJ)": 5.73, "rev-vdW-DF2": 4.94, "RPBE": 2.58, "ωB97M-V": 5.95}, "agreement": "The 4 methods with dispersion agree on the sign, and span 1.01 eV, or 18% of r²SCAN+rVV10's value. RPBE, without dispersion, has the same sign as r²SCAN+rVV10."}, {"quantity": "energy of the whole removal from this site", "definition": "[the starting surface] + 3 HCOOH → [the surface without its Sc atom and with 3 H in its place] + Sc(HCOO)₃", "eV": {"r²SCAN+rVV10": -0.61, "HSE06-D3(BJ)": -0.3, "rev-vdW-DF2": -0.44, "RPBE": -0.49, "ωB97M-V": -0.51}, "agreement": "The 4 methods with dispersion agree on the sign, and span 0.31 eV, or 51% of r²SCAN+rVV10's value. RPBE, without dispersion, has the same sign as r²SCAN+rVV10."}, {"quantity": "energy of the whole removal from the bulk crystal", "definition": "[one Sc atom's share of the bulk crystal] + 3 HCOOH → Sc(HCOO)₃ + 1.5 H₂O", "eV": {"r²SCAN+rVV10": 0.77, "HSE06-D3(BJ)": 1.02, "rev-vdW-DF2": 0.73, "RPBE": 0.19, "ωB97M-V": 0.82}, "agreement": "The 4 methods with dispersion agree on the sign, and span 0.29 eV, or 38% of r²SCAN+rVV10's value. RPBE, without dispersion, has the same sign as r²SCAN+rVV10."}], "notes": ["In the search for the surface with 2 HCOO on its Sc atom and 2 H on its O atoms, the learned potential met a form 0.61 eV below the given one, in which a ligand was no longer bonded to the reacting atom, and which DFT didn't calculate. That form was passed over, so the state may be metastable.", "With 2 HCOO, 1 of the surface's own O has changed site. That state's energy includes this, on which the methods can differ much.", "In the search for the surface with 3 HCOO on its Sc atom and 3 H on its O atoms, the learned potential met a form 0.61 eV below the given one, in which a ligand was no longer bonded to the reacting atom, and which DFT didn't calculate. That form was passed over, so the state may be metastable.", "With 3 HCOO, 2 of the surface's own O have changed site. That state's energy includes this, on which the methods can differ much."], "states": {"about": "All of these are r²SCAN+rVV10's, unless a key names another method. An atom's number is its place in the cell, and a bonded neighbour is any atom within about 1.3 times the sum of the covalent radii. A slab's gap and edges are those of the whole thin slab at its k-points, surface states and underside included, so they aren't the material's own. Where a molecule has no bound empty level, its LUMO is a state of its box. The dipole is the whole cell's, and is positive where its positive end is on top. Numbers differ from state to state. Positions are those of the reacting atom, its ligands and their bonded neighbours, or of the atoms around a vacancy, with the vacuum along +z.", "each": [{"state": "the starting surface", "formula": "Sc₄₈O₇₂", "bonded_neighbours_Å": {"Sc23": "O100 2.03, O74 2.04, O104 2.08, O101 2.09, O83 2.23"}, "bonds_that_tie_it_to_the_surface_Å": {"Sc23": [2.03, 2.04, 2.08, 2.09, 2.23]}, "bader_charges_e": {"Sc23": 2.08}, "gap_eV": {"r²SCAN+rVV10": 4.13, "HSE06-D3(BJ)": 5.11}, "band_edges_from_the_vacuum_eV": {"r²SCAN+rVV10": {"highest_filled": -6.4, "lowest_empty": -2.27}, "HSE06-D3(BJ)": {"highest_filled": -7.08, "lowest_empty": -1.97}}, "dipole_e_Å": 0.0, "positions_Å": "Sc23 18.87 11.12 12.78; O74 19.23 11.01 10.78; O83 17.01 12.08 12.01; O100 17.41 9.79 13.26; O101 19.23 13.15 13.15; O104 20.63 10.08 13.15"}, {"state": "the surface with 2 HCOO on its Sc atom and 2 H on its O atoms", "formula": "Sc₄₈C₂H₄O₇₆", "other_starts_relaxed_by_dft_lie_higher_by_eV": [0.62, 0.73, 0.82, 0.87, 0.96, 0.96], "bonded_neighbours_Å": {"Sc23": "O100 2.04, O101 2.05, O83 2.06, O74 2.11, O125 2.24, O127 2.30", "H121": "O104 0.96", "H122": "O99 0.96"}, "bonds_that_tie_it_to_the_surface_Å": {"Sc23": [2.04, 2.05, 2.06, 2.11]}, "ligands'_bonds_to_metal_atoms_Å": ["HCOO: O123–Sc27 2.17, O125–Sc23 2.24", "HCOO: O127–Sc23 2.30, O127–Sc43 2.32, O129–Sc37 2.26"], "rise_from_its_starting_place_Å": 0.09, "bader_charges_e": {"Sc23": 2.1, "O123": -1.31, "O125": -1.28, "O127": -1.34, "O129": -1.26, "sum over the ligands": -1.62}, "gap_eV": {"r²SCAN+rVV10": 3.88, "HSE06-D3(BJ)": 5.05}, "dipole_e_Å": 0.29}, {"state": "the surface with 3 HCOO on its Sc atom and 3 H on its O atoms", "formula": "Sc₄₈C₃H₆O₇₈", "other_starts_relaxed_by_dft_lie_higher_by_eV": [0.68, 0.85, 0.88, 1.01], "bonded_neighbours_Å": {"Sc23": "O101 1.92, O100 2.05, O74 2.06, O134 2.24, O126 2.24, O130 2.34", "H121": "O104 0.96", "H122": "O97 0.96", "H123": "O83 0.96"}, "bonds_that_tie_it_to_the_surface_Å": {"Sc23": [1.92, 2.05, 2.06]}, "ligands'_bonds_to_metal_atoms_Å": ["HCOO: O124–Sc27 2.17, O126–Sc23 2.24", "HCOO: O128–Sc22 2.27, O130–Sc20 2.29, O130–Sc22 2.47, O130–Sc23 2.34", "HCOO: O132–Sc37 2.28, O134–Sc23 2.24, O134–Sc43 2.25"], "rise_from_its_starting_place_Å": 0.09, "bader_charges_e": {"Sc23": 2.08, "O124": -1.3, "O126": -1.29, "O128": -1.26, "O130": -1.35, "O132": -1.25, "O134": -1.35, "sum over the ligands": -2.41}, "gap_eV": {"r²SCAN+rVV10": 3.78, "HSE06-D3(BJ)": 4.95}, "band_edges_from_the_vacuum_eV": {"r²SCAN+rVV10": {"highest_filled": -5.87, "lowest_empty": -2.09}, "HSE06-D3(BJ)": {"highest_filled": -6.52, "lowest_empty": -1.57}}, "dipole_e_Å": 0.51, "positions_Å": "Sc20 17.12 7.74 12.43; Sc22 15.52 10.75 12.75; Sc23 18.84 11.47 12.87; Sc27 17.33 14.17 12.69; Sc37 20.96 7.68 12.73; Sc43 22.69 10.93 12.75; O74 19.30 11.00 10.91; O83 22.81 6.80 13.82; O97 13.71 9.92 13.69; O100 17.02 11.97 12.10; O101 19.24 13.35 12.94; O104 23.96 16.01 13.94; H121 24.10 16.05 14.89; H122 13.71 9.93 14.65; H123 22.71 6.74 14.77; O124 16.91 13.42 14.69; C125 17.63 12.70 15.42; O126 18.43 11.81 15.04; H127 17.53 12.85 16.51; O128 15.97 10.40 14.94; C129 17.00 9.73 14.77; O130 17.56 9.65 13.60; H131 17.45 9.15 15.59; O132 20.86 8.60 14.81; C133 20.64 9.81 14.77; O134 20.69 10.50 13.67; H135 20.39 10.37 15.68"}, {"state": "HCOOH", "formula": "CH₂O₂", "bonded_neighbours_Å": {"H1": "O2 0.97"}, "bader_charges_e": {"H1": 0.59, "O4": -1.21}}, {"state": "the surface without its Sc atom and with 3 H in its place", "formula": "Sc₄₇H₃O₇₂", "other_starts_relaxed_by_dft_lie_higher_by_eV": [0.06, 0.16], "bonded_neighbours_Å": {"H120": "O99 0.96", "H121": "O100 0.97", "H122": "O103 0.96", "O73": "Sc43 2.01, Sc21 2.04, Sc27 2.10", "O100": "H121 0.97, Sc32 2.12, Sc26 2.12", "O82": "Sc26 2.05, Sc27 2.06, Sc22 2.06", "O99": "H120 0.96, Sc22 2.09, Sc20 2.14", "O103": "H122 0.96, Sc42 2.11, Sc36 2.13"}, "gap_eV": {"r²SCAN+rVV10": 4.08, "HSE06-D3(BJ)": 5.05}, "dipole_e_Å": 0.23, "positions_Å": "O73 19.26 11.00 10.71; O82 16.88 12.12 12.04; O99 17.07 9.59 13.70; O100 19.22 13.31 13.21; O103 20.94 9.84 13.58; H120 17.29 9.48 14.62; H121 19.14 12.40 12.90; H122 20.18 10.25 14.00"}, {"state": "Sc(HCOO)₃", "formula": "ScC₃H₃O₆", "bonded_neighbours_Å": {"Sc1": "O4 2.13, O8 2.13, O10 2.13, O6 2.13, O12 2.13, O2 2.13, C7 2.45, C11 2.45, C3 2.45"}, "bader_charges_e": {"Sc1": 2.14, "O2": -1.24, "O4": -1.24, "O6": -1.24, "O8": -1.24, "O10": -1.24, "O12": -1.24}, "homo_lumo_gap_eV": {"r²SCAN+rVV10": 5.51, "HSE06-D3(BJ)": 7.02}, "positions_Å": "Sc1 8.36 8.94 9.34; O2 8.23 8.99 7.22; C3 6.97 8.85 7.33; O4 6.43 8.77 8.47; H5 6.35 8.82 6.42; O6 10.38 8.28 9.54; C7 9.95 7.12 9.82; O8 8.70 6.89 9.85; H9 10.66 6.31 10.03; O10 7.81 9.69 11.26; C11 8.18 10.84 10.89; O12 8.64 11.02 9.72; H13 8.10 11.69 11.58"}, {"state": "H₂O", "formula": "H₂O", "bonded_neighbours_Å": {"H1": "O2 0.96"}, "bader_charges_e": {"H1": 0.57, "O2": -1.14}}]}, "run_times": ["r²SCAN+rVV10 relaxation in our DFT code, with the learned potential PET-MAD choosing the steps, 20 runs (120 to 135 atoms): 40 to 283 s each on 16 vCPUs (AMD EPYC, Intel Xeon).", "r²SCAN+rVV10 single point in our DFT code, with a search for lower electronic states, 20 runs (120 to 135 atoms): 89 to 731 s each on 16 vCPUs (AMD EPYC, Intel Xeon).", "search for low forms with the learned potential PET-MAD and D3(BJ), 9 runs (122 to 135 atoms): 1,370 to 4,461 s each on 16 vCPUs (AMD EPYC, Intel Xeon).", "search for low forms with the learned potential PET-MAD and D3(BJ) (120 atoms): 2,030 s on 32 vCPUs (Intel Xeon).", "rev-vdW-DF2 single point in our DFT code, with a search for lower electronic states, 5 runs (120 to 135 atoms): 44 to 94 s each on 16 vCPUs (AMD EPYC, Intel Xeon).", "RPBE single point in our DFT code, with a search for lower electronic states, 5 runs (120 to 135 atoms): 34 to 67 s each on 16 vCPUs (AMD EPYC).", "HSE06-D3(BJ) single point in our DFT code, with a search for lower electronic states (120 atoms): 22 s on one H200.", "ωB97M-V single point in our DFT code, with a search for lower electronic states, 3 runs (120 to 122 atoms): 44 to 60 s each on one H200.", "HSE06-D3(BJ) single point in our DFT code, with a search for lower electronic states, 4 runs (122 to 135 atoms): 22 to 26 s each on one H100.", "ωB97M-V single point in our DFT code, with a search for lower electronic states, 2 runs (130 to 135 atoms): 73 to 81 s each on one H100.", "search for a molecule's low forms with the learned potential OrbMol-v2, 3 runs (3 to 13 atoms): 8 to 25 s each on 8 vCPUs (AMD EPYC).", "r²SCAN+rVV10 relaxation of a molecule in our DFT code, with the learned potential OrbMol-v2 choosing the steps, 3 runs (3 to 13 atoms): 14 to 32 s each on 16 vCPUs (AMD EPYC).", "r²SCAN+rVV10 single point of a molecule in our DFT code, with a search for lower electronic states, 2 runs (3 to 5 atoms): 32 to 40 s each on 8 vCPUs (AMD EPYC).", "rev-vdW-DF2 single point of a molecule in our DFT code, with a search for lower electronic states, 2 runs (3 to 5 atoms): 18 to 21 s each on 8 vCPUs (AMD EPYC).", "RPBE single point of a molecule in our DFT code, with a search for lower electronic states, 2 runs (3 to 5 atoms): 11 to 13 s each on 8 vCPUs (AMD EPYC).", "HSE06-D3(BJ) single point of a molecule in our DFT code, with a search for lower electronic states, 2 runs (3 to 5 atoms): 20 to 28 s each on 8 vCPUs (AMD EPYC).", "ωB97M-V single point of a molecule in our DFT code, with a search for lower electronic states, 2 runs (3 to 5 atoms): 66 to 72 s each on 8 vCPUs (AMD EPYC).", "r²SCAN+rVV10 single point of a molecule in our DFT code, with a search for lower electronic states (13 atoms): 36 s on 16 vCPUs (AMD EPYC).", "rev-vdW-DF2 single point of a molecule in our DFT code, with a search for lower electronic states (13 atoms): 62 s on 16 vCPUs (Intel Xeon).", "RPBE single point of a molecule in our DFT code, with a search for lower electronic states (13 atoms): 39 s on 16 vCPUs (Intel Xeon).", "HSE06-D3(BJ) single point of a molecule in our DFT code, with a search for lower electronic states (13 atoms): 103 s on 16 vCPUs (Intel Xeon).", "ωB97M-V single point of a molecule in our DFT code, with a search for lower electronic states (13 atoms): 149 s on 16 vCPUs (AMD EPYC).", "r²SCAN+rVV10 single point of the bulk crystal in our DFT code, with a search for lower electronic states (40 atoms): 22 s on 16 vCPUs (AMD EPYC).", "rev-vdW-DF2 single point of the bulk crystal in our DFT code, with a search for lower electronic states (40 atoms): 17 s on 16 vCPUs (AMD EPYC).", "RPBE single point of the bulk crystal in our DFT code, with a search for lower electronic states (40 atoms): 10 s on 16 vCPUs (AMD EPYC).", "HSE06-D3(BJ) single point of the bulk crystal in our DFT code, with a search for lower electronic states (40 atoms): 30 s on one H200.", "ωB97M-V single point of the bulk crystal in our DFT code, with a search for lower electronic states (40 atoms): 59 s on one H100."]}